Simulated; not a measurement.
{"formula": "ZrGa3", "space_group": "I4/mmm", "property": "Bader charges", "method": {"name": "r²SCAN, with Bader's analysis of the density", "program": "our DFT code", "known_error": "In our tests on over 100 crystals, our DFT code's and VASP's mean charges of an element differed by 0.01 e in the median, and by about 0.3 e at most, in perchlorates, where our DFT code's match a calculation with all the electrons."}, "notes": ["Sites are numbered by element in the order of the structure's list, and are given only where an element's atoms differ by 0.05 e or more.", "A Bader charge is not an oxidation state: in a salt it's usually smaller, and in an alloy it also counts how the atoms share the space.", "Our own script averages the atoms' charges, and gives any maximum of the density on a bond between two like atoms of a non-metal or metalloid to those atoms.", "Electrons between the atoms, as in an electride, count as an atom's unless the density has a maximum there."], "values": {"mean_charges_e": {"Zr": 1.27, "Ga": -0.42}, "charges_of_unlike_sites_e": {"Ga1": -0.46, "Ga2": -0.34, "Ga3": -0.47}, "mean_basin_volumes_Å3": {"Zr": 14.9, "Ga": 17.8}}, "structure": {"cell": {"a": 3.951, "c": 17.463}, "sites": [["Zr", "4e", 0, 0, 0.1184], ["Ga", "4c", 0, 0.5, 0], ["Ga", "4d", 0, 0.5, 0.25], ["Ga", "4e", 0, 0, 0.3767]], "relaxed_in": "r²SCAN", "starting_structure": "a calculated one from the Materials Project"}, "ground_state": {"method": "r²SCAN", "program": "our DFT code", "energy_above_hull_meV_per_atom": 0, "magnetic_order": "none"}, "run_times": {"this_property": ["Our DFT code, r²SCAN single point with Bader charges (8 atoms, 675 k-points): 9 s on 4 vCPUs (AMD EPYC)."]}}